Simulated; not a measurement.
{"formula": "AlP", "space_group": "F-43m", "property": "sound speeds, the Debye temperature, and rough estimates of the thermal conductivity", "method": {"name": "Christoffel's equation for sound, starting from the crystal as relaxed in r²SCAN+rVV10", "program": "dft", "run_in": "r²SCAN+rVV10", "by_quantity": ["Debye temperature, longitudinal speed of sound, transverse speed of sound: r²SCAN+rVV10, from the elastic constants"], "in_general": "The elastic constants, from strained cells in the ground state's own method, give the speeds and the Debye temperature. Cahill's model gives the conductivity of a glass, and Slack's formula a rough one for the crystal, with no scattering calculated and the anharmonicity guessed from Poisson's ratio. In our test on 51 measured crystals, with r²SCAN's elastic constants, Slack's was typically off by a factor of 2.6, either way. The ground state's own program gives the stresses. Our own scripts fit the elastic constants to them, and apply the published formulas."}, "structure": {"cell": {"a": 5.47}, "sites": [["Al", "4a", 0, 0, 0], ["P", "4c", 0.25, 0.25, 0.25]], "relaxed_in": "r²SCAN+rVV10", "starting_structure": "a measured one from the Crystallography Open Database"}, "values": {"longitudinal_sound_speed_of_a_polycrystal_in_km/s": 8.24, "shear_sound_speed_of_a_polycrystal_in_km/s": 4.66, "Debye_mean_of_the_sound_speeds_in_km/s": 5.14, "highest_sound_speed_in_any_direction_in_km/s": 8.76, "lowest_sound_speed_in_any_direction_in_km/s": 3.83, "acoustic_impedance_of_a_polycrystal_in_MRayl": 19.4, "Debye_temperature_from_the_elastic_constants_in_K": 560, "least_lattice_thermal_conductivity_at_300_K_by_Cahill's_model_in_W/(m_K)": 1.06, "lattice_thermal_conductivity_at_300_K_by_Slack's_formula_in_W/(m_K)": 37.3}, "notes_on_the_results": {"notes": ["Sound, from the elastic constants by the DFT code's r²SCAN+rVV10: in a polycrystal 8.24 km/s lengthwise and 4.66 in shear, from a bulk modulus of 91.8 GPa, a shear modulus of 51.1 GPa and a density of 2.35 g/cm³. Its acoustic impedance is 19.4 MRayl.", "The three waves' speeds in km/s are 7.65, 5.32 and 5.32 along a. Over all directions they range from 3.83 to 8.76.", "Debye temperature: 560 K, from a mean speed of 5.14 km/s, which is over the single crystal's directions and weights the slowest waves most.", "Cahill's model gives 1.06 W/(m K) at 300 K for the conductivity that its lattice would have as a glass, which is roughly the least that it could have.", "Slack's formula gives 37 W/(m K) at 300 K, for 2 atoms in the primitive cell and a Grüneisen parameter of 1.58, which is only guessed from Poisson's ratio, 0.27. No scattering of phonons was calculated."]}, "run_times": {"this_calculation": ["r²SCAN+rVV10 relaxation in a fixed cell for the elastic constants, 2 runs (2 atoms, 432 k-points, 3 steps): 7 to 9 s each on 4 vCPUs (Intel Xeon)."]}}